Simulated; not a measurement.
{"formula": "Nb4W3Mo4", "space_group": "C2/m", "property": "optical response and colour of a metal", "method": {"name": "r²SCAN", "program": "dft", "known_error": "In our tests on 21 metals, its reflectance near 633 nm missed the measured one by 4 percentage points in the median, but by 19 to 28 in copper, TiN and AuAl₂, and in an earlier test by 38 in VN."}, "notes": ["The spectrum is that of independent particles, without local fields or spin–orbit coupling. The free electrons' damping isn't calculated, but taken as 0.1 eV. The transitions between bands are smeared by 0.1 eV, and their lifetimes, which would smooth peaks and dips, are left out.", "A reflectance is a flat surface's at normal incidence, and the colour is that of its mirror reflection in daylight. They and ε are means over polarisations. The film is free-standing and has that mean ε, and the sunlight is AM1.5G. The sphere is far smaller than the wavelength, and a value for a range is a mean over photon energy.", "The lowest plasmon is taken as the first energy at which ε₁ rises through zero with an ε₂ under 2, or under 5 if that zero is sharp. The strongest peak of energy loss can lie far higher. Over 8 eV ε₁ often grazes zero, so the plasmon can be many eV wide, and another zero could have counted. Its energy hasn't been tested against measurement."], "structure": {"cell": {"a": 28.792, "b": 4.527, "c": 2.78, "beta": 93.64}, "sites": [["Nb", "4i", 0.1824, 0, 0.4599], ["Nb", "4i", 0.4539, 0, 0.6334], ["W", "2a", 0, 0, 0], ["W", "4i", 0.3632, 0, 0.9193], ["Mo", "4i", 0.0917, 0, 0.7291], ["Mo", "4i", 0.273, 0, 0.1786]], "relaxed_in": "r²SCAN", "starting_structure": "a calculated one from the Alexandria database"}, "values": {"unscreened_plasma_energy_of_free_electrons_eV": 7.01, "least_unscreened_plasma_energy_over_polarisations_eV": 6.74, "polarisation_of_plasmon_and_onset": "in the direction in which the crystal conducts best", "lowest_plasmon_eV": 10.86, "interband_onset_eV": null, "reflectance_percent": {"450 nm": 60, "550 nm": 57, "633 nm": 60, "650 nm": 61}, "permittivity_at_633_nm": {"ε1": -3.8, "ε2": 26}, "interband_ε2": {"0.5 eV": 62, "0.75 eV": 42, "1 eV": 37, "1.25 eV": 35, "1.5 eV": 31, "2 eV": 25, "3 eV": 20, "5 eV": 24}, "plasmonic_quality_−ε1/ε2_at_633_nm": 0.14, "colour_CIELAB": {"L*": 81, "a*": 2, "b*": -1, "C*": 3}, "sunlight_absorbed_by_an_opaque_piece_percent": 33, "daylight_through_a_10_nm_film_percent": 17, "width_of_hyperbolic_range_eV": 0.0, "absorption_of_a_small_sphere_in_water_um2_per_um3": {"400 to 700 nm": 11, "700 to 1350 nm": 3.8}, "mean_interband_ε2_from_800_to_2500_nm": 39}, "ground_state": {"method": "r²SCAN", "program": "dft", "energy_above_hull_meV_per_atom": 41, "magnetic_order": "none"}, "notes_on_the_results": {"notes": ["The free electrons' plasma energy is 7.01 eV (7.5 along c, 6.7 along b and 6.7 along a). The plasmon is given for light polarised in the direction in which the crystal conducts best. That polarisation's ε₁ first rises through zero at 2.18 eV, but with an ε₂ of 25 that is too damped to count as a plasmon. The lowest zero that is sharp, or has little loss, is the plasmon at 10.86 eV.", "Up to 8 eV, the mean ε₂ of the transitions between bands has a local peak of 24 at 4.9 eV. For light polarised in the direction in which the crystal conducts best, the ε₂ of the transitions between bands is already over 1 at 0.3 eV, the lowest energy that is looked at, so no onset is given. A clear window, in which it stays under 1 just above the plasmon, is looked for only where the plasmon lies under 5 eV.", "The absorption of a small sphere of it in water has no strong, clear peak between 0.5 and 5 eV, but rises to 22 μm² per μm³ by 5 eV. The sphere's plasmon needs ε₁ near −3.5 and a small ε₂.", "From 2.19 eV to 2.42 eV, ε₁ is negative for one polarisation and positive for another, and that is the widest of several such stretches. But to count as hyperbolic it has to be larger in size than ε₂ in both, and no such range is 0.05 eV wide. Within that stretch it comes nearest at 2.34 eV, where ε is −0.54 + 24i nearly perpendicular to the bc plane and 0.59 + 26i at 5° from c."]}, "run_times": {"this_property": ["r²SCAN single point with independent-particle optics (11 atoms, 336 k-points, 168-point k-mesh for the optics, 188 bands, k·p interpolation between the k-points): 1.9 min on 16 vCPUs (AMD EPYC)."]}}